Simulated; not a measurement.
{"formula": "Cs2Sr2PuO6", "space_group": "C2/m", "property": "relaxed structure and formation energy", "method": {"name": "r²SCAN+U (U = 1 eV on Pu)", "program": "dft", "known_error": "On 18 oxides and halides of Np and Pu in our tests, each left out of the fit of its elements' energies, it missed measured formation enthalpies by 0.04 eV per atom on average, but, partly against estimated enthalpies, it put some halides 0.05 to 0.27 too low."}, "notes": ["A learned potential took the relaxation's first steps, and DFT finished it. No distortion of lower symmetry was looked for, except any that an order of spins or orbitals brings, so the crystal may be unstable against one.", "The values with spin–orbit coupling rest on a further run, with no atom moved and the spins started along c. All the others leave it out.", "The hull is built from a list of measured and predicted phases of these elements, in the same method. Most of those were relaxed by a learned potential and then loosely by DFT, which in a few left the potential's cell as it was.", "The energies of the metals with a U, and of O₂, F₂ and Cl₂, each have a shift that is fitted to measured formation enthalpies.", "The density takes Pu's mass number as 244.", "A label such as O1 counts that element's sites, in the structure's order.", "The formation energy is relative to bcc Cs, fcc Sr (ferromagnetic in r²SCAN, unlike the real metal; the moments lower that metal by about 8 meV per Sr atom), Pu's fitted energy and O₂'s fitted energy.", "Our list of phases has no other structure of this formula, so none was compared.", "The moments on plutonium are the spins alone, without the orbital moment, which opposes the spin and is usually as large or larger. The real moments on plutonium, and their order, may be quite different, or they may vanish.", "Plutonium has no stable isotope, so this crystal is radioactive.", "The formation energy isn't corrected for spin–orbit coupling.", "In our tests on NpO₂ and PuO₂, the gap in r²SCAN+U was 0.9 to 1.4 eV too narrow (against the measured gaps in McCleskey et al., J. Appl. Phys. 113, 013515, 2013).", "r²SCAN+U can choose the wrong magnetic order, or give one to a crystal that really has none."], "caution": "Some of these results are doubtful; see the notes after them.", "values": {"formation_energy_eV_per_atom": -2.627, "energy_above_hull_meV_per_atom": 32, "band_gap_eV": 1.42, "gap_is_direct": false, "least_direct_gap_eV": 1.5, "density_g_per_cm3": 5.52, "volume_Å3_per_atom": 21.36, "magnetic_order": "ferromagnetic", "kind_of_order_is_decided_in_this_method": false, "net_moment_μB_per_formula_unit": 2.0, "band_gap_with_spin_orbit_eV": 1.34, "dimensions_of_bonding": 3, "is_polar": false, "nearest_neighbours_Å": {"Pu–O": 2.09, "Sr–O": 2.5, "Cs–O": 3.02}, "neighbours": {"Cs": "6 O (2 at 3.02, 2 at 3.05 and 2 at 3.33 Å)", "Sr": "6 O (2 at 2.50, 2 at 2.53 and 2 at 2.56 Å)", "Pu": "6 O (4 at 2.09 and 2 at 2.10 Å) [PuO₆ octahedron, angles 85 to 95°]", "O1": "1 Pu at 2.10 Å, 2 Sr at 2.53 Å and 2 Cs at 3.02 Å", "O2": "1 Pu at 2.09 Å, 2 Sr at 2.50 and 2.56 Å and 2 Cs at 3.05 and 3.33 Å"}, "shortest_distances_of_other_pairs_Å": {"Sr–Sr": 3.5, "Cs–Cs": 3.61, "Sr–Pu": 3.61}, "lowest_mixture_of_other_formulas": [{"formula": "Cs2PuO4", "space_group": "I4/mmm", "share_of_atoms": 0.636, "formation_energy_eV_per_atom": -2.437, "structure_is_from": "the Materials Project"}, {"formula": "SrO", "space_group": "Fm-3m", "share_of_atoms": 0.364, "formation_energy_eV_per_atom": -3.05, "structure_is_from": "the Materials Project"}], "energy_above_that_mixture_meV_per_atom": 32}, "structure": {"cell": {"a": 6.344, "b": 10.733, "c": 7.215, "beta": 106.95}, "sites": [["Cs", "4g", 0, 0.1702, 0], ["Sr", "4h", 0, 0.3367, 0.5], ["Pu", "2c", 0, 0, 0.5], ["O", "4i", 0.2206, 0, 0.3332], ["O", "8j", 0.1907, 0.1437, 0.6598]], "relaxed_in": "r²SCAN+U (U = 1 eV on Pu)", "before_relaxation": {"source": "a calculated one from the Alexandria database", "space_group": "C2/m", "cell": {"a": 6.382, "b": 10.809, "c": 7.276, "beta": 106.49}, "sites": [["Cs", "4g", 0, 0.1694, 0], ["Sr", "4h", 0, 0.3362, 0.5], ["Pu", "2c", 0, 0, 0.5], ["O", "4i", 0.2209, 0, 0.3341], ["O", "8j", 0.1902, 0.1432, 0.6599]]}}, "notes_on_the_results": {"notes": ["The lowest orders that were compared lie within 1 meV per magnetic atom of each other, so in this method the crystal would order only below about 10 K, if at all, unless other pairs of spins couple more strongly.", "Through its 6 O, Sr shares edges with 3 Sr and 3 Pu. Through its 6 O, Pu shares edges with 6 Sr. That count leaves out Cs.", "The magnetic order is undecided, since the lowest states are too close to rank with confidence.", "Occupations of the f shells' natural orbitals, out of 1 for each spin, with U = 1 eV on Pu: Pu, majority 0.99, 0.98, 0.50, 0.48, 0.33, 0.20, 0.18 and minority 0.27, 0.25, 0.24, 0.15, 0.13, 0.09, 0.00. These 5f orbitals are found without spin–orbit coupling, which would mix them, so the real states are combinations of them.", "The electrons with a U may settle in several states, and this is the lowest that a search found in this cell. The orbitals with a U have less symmetry than the starting structure, and the atoms were free to follow.", "The band gap is indirect, from a point near k = (0.33, 0.83, −0.42) to Γ. Both edges of the gap belong to the majority spin. The least direct gap within one spin lies at the zone-boundary point k = (0, 1, 0). Here k is in the reciprocal axes of the conventional cell."]}, "run_times": {"relaxation_and_ground_state": ["The learned potential PET-OMat, first guess at the structure, which DFT may not use (11 atoms): 8 s on 4 vCPUs (Intel Xeon).", "r²SCAN+U single point, 10 runs (11 atoms): from 22 s (36 k-points, light settings) to 68 s (45 k-points, spin-polarised) on 4 vCPUs (Intel Xeon), summing to 7.2 min.", "r²SCAN+U single point, 6 runs (spin-polarised): from 12 s to 30 s (both of those: 22 atoms, 24 k-points, light settings) on 16 vCPUs, summing to 2.1 min.", "r²SCAN+U search for the lowest filling of the orbitals, 2 runs (11 atoms, 18 k-points, spin-polarised, light settings): 24 to 94 s each on 4 vCPUs (Intel Xeon).", "r²SCAN+U relaxation, 5 runs (spin-polarised): from 96 s (11 atoms, 192 k-points, 2 steps) to 2.6 min (11 atoms, 180 k-points, 2 steps) on 16 vCPUs (Intel Xeon), summing to 10 min.", "r²SCAN+U single point with band energies, 2 runs (11 atoms, 192 k-points, spin-polarised): 59 s (bands at 180 k-points) and 65 s (bands at 52 k-points) on 16 vCPUs (Intel Xeon).", "r²SCAN+U single point with band energies (11 atoms, 36 k-points, bands at 18 k-points, spin-polarised): 63 s on 4 vCPUs (Intel Xeon).", "r²SCAN+U+SOC single point with band energies (11 atoms, 36 k-points, bands at 18 k-points): 85 s on 16 vCPUs (Intel Xeon).", "Together these used 4.9 vCPU-hours."]}}